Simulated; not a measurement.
{"formula": "LiMoSb2O8", "space_group": "Cmmm", "property": "effective masses", "method": {"name": "r²SCAN+U without spin–orbit coupling or phonons, as the bare bands' conductivity masses, averaged over each edge's carriers at 300 K", "program": "The DFT code and BoltzTraP2 26.3.1"}, "notes": ["A carrier's mass is the harmonic mean over directions.", "The distance to the next band is the least at one k-point, among the states within 0.1 eV of the edge.", "Spin–orbit coupling on its heavy atoms can change the masses markedly.", "The moments are held in their order, which a real crystal may have lost at 300 K. Another order, even of nearly the same energy, can halve or double a heavy mass.", "These masses can depend strongly on the U, and with the same U two codes differed by a quarter in one of our tests. Real carriers in such a crystal may hop as small polarons, which are left out.", "The remaining notes are on the crystal's structure and ground state.", "The gap in r²SCAN+U may be too narrow, but a U on Mo or W can also open a gap in a crystal that is really a metal.", "r²SCAN+U can choose the wrong magnetic order, or give one to a crystal that really has none.", "A U can give moments to a compound with one d electron that really has none, as it does the metal SrVO₃, and VO₂, whose ions really pair."], "caution": "Some of these results are doubtful; see the notes after them.", "structure": {"cell": {"a": 6.593, "b": 6.71, "c": 6.121}, "sites": [["Li", "2a", 0, 0, 0], ["Mo", "2d", 0, 0, 0.5], ["Sb", "4l", 0, 0.5, 0.2435], ["O", "4i", 0, 0.3077, 0], ["O", "4j", 0, 0.3054, 0.5], ["O", "8o", 0.2036, 0, 0.2745]], "relaxed_in": "r²SCAN+U (U = 2.7 eV on Mo)", "starting_structure": "a calculated one from the Alexandria database"}, "values": {"electron_mass_mₑ": 0.65, "electron_masses_by_direction_mₑ": {"along a": 0.48, "along c": 0.71, "along b": 0.89}, "electron_density_of_states_mass_mₑ": 0.82, "effective_density_of_conduction_states_at_300_K_per_cm3": 1.9e+19, "distance_to_the_next_conduction_band_of_its_spin_eV": 0.48, "hole_mass_mₑ": 5.1, "hole_masses_by_direction_mₑ": {"along b": 3.3, "along a": 5.2, "along c": 11}, "hole_density_of_states_mass_mₑ": 7.1, "effective_density_of_valence_states_at_300_K_per_cm3": 4.7e+20, "distance_to_the_next_valence_band_of_its_spin_eV": 1.44}, "ground_state": {"method": "r²SCAN+U", "program": "dft", "energy_above_hull_meV_per_atom": 68, "magnetic_order": "antiferromagnetic"}, "notes_on_the_results": {"notes": ["The magnetic cell is twice as large as the crystal's primitive cell. That folds the bands, so the next band can be the same one, brought from another wavevector."], "on_the_method": {"known_error": "We have no test on magnets or on bands as narrow as its holes', whose masses depend strongly on the functional and the U, and whose real carriers often hop as small polarons."}}, "run_times": {"this_property": ["r²SCAN+U single point with band energies, 7 runs (24 atoms, 144 k-points, spin-polarised): from 15 s (bands at 1 k-point) to 1.7 min (bands at 320 k-points) on 16 vCPUs, summing to 6.0 min.", "BoltzTraP2, band interpolation and Boltzmann transport (24 atoms, 4 bands, 452 irreducible k-points): 19 s on 4 vCPUs (AMD EPYC).", "Together these used 98 vCPU-minutes."]}}